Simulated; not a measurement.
{"formula": "Ba0.754Ca0.246O", "space_group": "Fm-3m", "property": "random alloy", "of": {"alloy": "Ba1-xCaxO", "x": 0.246}, "method": {"name": "r²SCAN on a special quasirandom cell of 130 atoms, at 0 K and without the entropy of mixing; the gap is HSE06's without spin–orbit coupling, self-consistent on one k-point, plus what a dense mesh adds in the end members, and with degenerate band edges averaged", "program": "The DFT code, and icet 4.0 for the arrangement", "known_error": "In our tests on 150 semiconductors to which it gave 1 to 4 eV, HSE06 missed the measured gap by 0.3 eV on average, and was up to about 1 eV too narrow in ionic ones."}, "notes": ["The gap with spin–orbit coupling is HSE06's, less the 0.03 eV that the coupling takes from the end members' gaps in r²SCAN, in proportion.", "That figure is of the gap at X, which is 3.32 eV in BaO and 5.73 in CaO.", "The distances are means over each shared site's 6 nearest atoms.", "The formation energy is relative to bcc Ba, fcc Ca and O₂ molecules.", "Our list of phases has no other structure of this formula, so none was compared."], "caution": "Some of these results are doubtful; see the notes after them.", "values": {"band_gap_eV": 3.63, "band_gap_with_spin_orbit_eV": 3.6, "gap_type": null, "bowing_at_this_x_eV": null, "end_members_gaps_in_this_structure_eV": {"BaO": 3.32, "CaO": 5.31}, "mixing_energy_meV_per_atom": 69.3, "interaction_parameter_eV_per_shared_site": 0.747, "formation_energy_eV_per_atom": -2.803, "density_g_per_cm3": 5.51, "volume_Å3_per_atom": 19.5, "volume_above_vegards_law_percent": 1.3, "mean_nearest_neighbour_distances_Å": {"Ba–O": 2.74, "Ca–O": 2.56}}, "structure": {"cell": {"a": 5.383}, "sites": [[{"Ba": 0.754, "Ca": 0.246}, "4a", 0, 0, 0], ["O", "4b", 0.5, 0.5, 0.5]], "relaxed_in": "r²SCAN", "starting_structure": "one between the relaxed BaO and CaO, both begun in the structure of BaO, which is a measured one from the Crystallography Open Database"}, "ground_state": {"method": "r²SCAN", "program": "dft", "energy_above_hull_meV_per_atom": 69}, "notes_on_the_results": {"notes": ["The valence top has only 38% of its weight at X, unlike an end member's, so the gap counts as neither direct nor indirect. It may be narrower in a larger cell.", "The bowing has no value, since a band edge is unlike the end members'. Taken as they stand, the gaps would give 1.52 eV.", "The structure is the supercell's average, in BaO's symmetry, and the atoms lie up to 0.50 Å from its sites. A learned potential took the relaxation's first steps, and DFT finished it."]}, "run_times": {"this_property": ["The learned potential PET-MAD, first guess at the structure, which DFT may not use, 2 runs (2 atoms): 9 to 11 s each on 4 vCPUs (AMD EPYC).", "r²SCAN single point, 6 runs (2 atoms): from 4 s (6×6×6 k-mesh, spin-polarised) to 7 s (520 k-points) on 4 vCPUs, summing to 30 s.", "r²SCAN relaxation, 2 runs (2 atoms, 4 steps): 5 s (6×6×6 k-mesh) and 5 s (7×7×7 k-mesh) on 4 vCPUs.", "r²SCAN relaxation (130 atoms, 2×2×2 k-mesh, 7 steps): 3.5 min on 16 vCPUs (AMD EPYC).", "r²SCAN single point with band energies, 7 runs (2 atoms): from 4 s (6×6×6 k-mesh, bands at 17 k-points) to 5 s (7×7×7 k-mesh, bands at 73 k-points) on 4 vCPUs, summing to 30 s.", "r²SCAN single point with band energies (130 atoms, 1 k-point, bands at 3 k-points): 43 s on 16 vCPUs (AMD EPYC).", "The learned potential PET-MAD, relaxations of the shaken end members, with the choice of their supercell (130 atoms): 63 s on 4 vCPUs (AMD EPYC).", "HSE06 single point with band energies, 4 runs (2 atoms, bands at 2 k-points): from 6 s (6×6×6 k-mesh) to 8 s (65 k-points) on 16 vCPUs (AMD EPYC), summing to 26 s.", "icet and the learned potential PET-MAD, search for a special quasirandom structure, and its relaxation to start DFT from (130 atoms): 2.3 min on 4 vCPUs (AMD EPYC).", "r²SCAN+SOC single point with band energies, 2 runs (2 atoms, 65 k-points, bands at 2 k-points): 6 s each on 4 vCPUs (AMD EPYC).", "HSE06 single point with unfolded bands (130 atoms, 1 k-point, bands at 1 k-point): 20 min on 32 vCPUs (AMD EPYC).", "Together these used 12 vCPU-hours.", "Its runs, timed or not, include those on its pure end members."]}}